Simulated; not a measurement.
{"property": "adsorption energy", "adsorbate": "CH2", "adsorbate_name": "methylene", "adsorbate_formula": "CH2", "surface": "bare C54-TiSi₂(001)", "series": ["Adsorption of CHx on bare C54-TiSi₂(001), changing the number of H", "Adsorption of CH2 on bare silicides and aluminides, changing the compound"], "definition": "The energy of the slab with one adsorbate, less those of the relaxed clean slab and the free adsorbate, so that a negative one means binding. It has no zero-point, thermal or spin–orbit term.", "method": "Plane-wave PAW DFT, with a dipole correction and Gaussian smearing of 0.2 eV, extrapolated to none. r²SCAN+rVV10 relaxed the slabs at a cutoff of 570 eV with a shifted 2×2 mesh, and their energies are single points with a Γ-centred 3×3 mesh. rev-vdW-DF2, vdW-DF2, optB88-vdW and RPBE each relaxed the lowest structure and its references again, with no search of its own (so a looser form may be lower in it) and with the slab scaled to its own lattice, at 510 eV (570 for vdW-DF2 and optB88-vdW). The free adsorbate is in a box, at Γ with 0.01 eV of smearing. The DFT code's cutoffs are the middle of a smooth edge, and its single points have its search for lower electronic states. The slab's runs have no spin, and that with the adsorbate was tested for a magnetic state.", "slab": "The slab was cut from the bulk crystal, with 4 atomic layers. The lowest 2 are held at the bulk's places. Its cell has 32 Ti and 64 Si, and one adsorbate on one side, which is 0.64 per nm².", "search": "The learned potential PET-MAD with D3 and another learned potential proposed poses from 208 starts and 24 further moves. DFT took a few steps in 10 trials, and went on to relax 4. The search was for the whole molecule, and didn't look for its reactions, whose products may lie much lower. Starts were put in contact, so a barrier may lie between the gas and a structure here.", "known_errors": "This sort of face wasn't checked against measurements. On others r²SCAN+rVV10 mostly bound small adsorbates too strongly, with mean errors of 23% for atoms, radicals and CO on bare metals, 31% for other molecules there and 41% on bare conducting compounds. Against the RPA on its own structures, on Cu, Ru, Mo and TiN, r²SCAN+rVV10 bound molecules more strongly by 0.42 eV on average (44%, in 38 cases), and atoms and radicals by 0.45 eV (12%, in 17). rev-vdW-DF2 did so by 21% and 13%. In 70 random cases, two searches that were at least as thorough as this one differed by over 0.05 eV in five (by up to 1.2 eV, or about 50%), and in a sixth only one of them found a minimum with the molecule whole. So a lower structure is missed in a few per cent or more. In 25 cases, 1.3 to 2 times the area moved the energy by 0.02 eV on average (1%), and 0.19 at most. On ten metallic faces two more held layers moved CO's and O's energies by 0.06 eV on average (2%), and by 0.13 at most.", "notes": ["This four-layer slab takes a slight (2×1) distortion, which is calculated and not a measured one.", "The energies here count from a higher, metastable form."], "adsorption_energy_eV": {"r²SCAN+rVV10": -4.54, "rev-vdW-DF2": -4.66, "vdW-DF2": null, "optB88-vdW": -4.64, "RPBE": -4.08}, "why_null": {"vdW-DF2": "The slab doesn't keep its form in that functional, where atoms of the clean one moved by up to 1.1 Å."}, "agreement": "The 4 functionals agree on the sign. They span 0.58 eV, or 13% of r²SCAN+rVV10's value.", "in_r²SCAN+rVV10": {"geometry": {"about": "A bond here is a distance within 0.4 Å of the sum of two covalent radii, or 0.3 Å with H.", "binding": "Its C is bonded to 2 Si and 1 Ti of the surface, in a hollow with no atom of the next layer beneath it.", "bonds_to_the_surface": {"adsorbate C (which had bonds to 2 H) to surface Si": {"ang": [1.94, 1.95], "bond_index_ICOBI": [0.79, 0.78]}, "adsorbate C (which had bonds to 2 H) to surface Ti": {"ang": [2.55], "bond_index_ICOBI": [0.12]}}, "height_of_its_lowest_C_over_the_outermost_Si_and_Ti_ang": 1.08, "its_most_changed_bonds_free_and_adsorbed_ang": {"C–H": [[1.078, 1.116], [1.078, 1.107]]}, "angles_free_and_adsorbed_deg": {"at its bonded C": [[134.1], [99.3]]}, "largest_move_in_the_slab_but_for_H_ang": {"Si": 0.41}, "shortest_distance_to_its_periodic_images_ang": 11.15}, "parts_of_the_energy_eV": {"straining_the_slab": 0.21, "straining_the_adsorbate": 0.51, "joining_the_two_in_those_shapes": -5.26}, "rVV10's_term_within_the_whole_eV": -0.14, "bader_charges_e": {"net_on_the_adsorbate's_atoms": -1.46, "at_its_closest_bonds_before_and_after": {"surface Si": [-0.66, 0.13], "adsorbate C (which had bonds to 2 H)": [-0.17, -1.46], "surface Ti": [1.23, 1.23]}}, "dipole_of_the_free_adsorbate_debye": 0.57, "work_function_clean_and_covered_eV": [3.84, 3.68], "d_band_centre_of_the_clean_site_from_the_fermi_level_eV": {"Ti": 0.96}, "moments_muB": {"free_adsorbate": 2.0, "clean_slab": 0.0, "slab_with_the_adsorbate": 0.0, "of_which_on_the_adsorbate_by_hirshfeld": 0.0}, "vibrations": {"about": "Harmonic and unscaled. The slab is fixed but for atoms bonded to the adsorbate (unless 6.5 or more times as heavy as their partner), so some modes are partly the slab's. The zero-point change is with all of it fixed. The adsorbed list has only modes with over 12% of their kinetic energy on the adsorbate. Modes against the surface are rough, and those under 100 cm⁻¹ aren't listed.", "free_per_cm": [3366, 3133, 1058], "adsorbed_per_cm": [2894, 2790, 1398, 875, 698, 598, 586, 533, 327, 237, 217, 104], "change_of_zero_point_energy_on_adsorption_eV": 0.17}, "other_relaxed_structures": [{"binding": "Its C is bonded to 2 Si and 2 Ti of the surface.", "closest_bonds": ["adsorbate C (which had bonds to 2 H) to surface Si, 1.94 Å", "adsorbate C (which had bonds to 2 H) to surface Si, 1.94 Å"], "energy_from_the_same_zero_eV": -4.49}, {"binding": "Its C is bonded to 2 Si and 1 Ti of the surface; 1 of its H is bonded to 1 Ti of the surface.", "closest_bonds": ["adsorbate C (which had bonds to 2 H) to surface Si, 1.93 Å", "adsorbate C (which had bonds to 2 H) to surface Si, 1.94 Å"], "energy_from_the_same_zero_eV": -4.46}], "structure": {"about": "In Å, from the slab's nearest atom, with z along the outward normal.", "cell_ang": [[12.547, 0.0, 0.0], [-1.763, 12.492, 0.0], [0.0, 0.0, 23.0]], "adsorbate": ["C -1.25 -0.97 1.12", "H -0.76 -1.65 1.85", "H -1.77 -0.28 1.83"], "nearest_atoms_of_the_slab": ["Si 0.00 0.00 0.00", "Si -2.45 -2.05 0.04", "Ti -2.93 0.59 0.00", "Ti 0.79 -2.57 0.00", "Si -2.48 -0.75 -2.08", "Si -0.99 -4.63 0.04", "Si 0.12 -1.26 -2.08", "Si -4.82 -1.32 0.15", "Si -1.23 2.84 0.03", "Si 2.42 -0.22 0.08"]}}, "as_the_other_functionals_relaxed_it": {"rev-vdW-DF2": {"lattice_longer_by_percent": 0.6, "bond_from_its_C_to_Si_ang": 1.95}, "optB88-vdW": {"lattice_longer_by_percent": 1.0, "bond_from_its_C_to_Si_ang": 1.95}, "RPBE": {"lattice_longer_by_percent": 1.3, "bond_from_its_C_to_Si_ang": 1.96}}, "orbital_levels_from_the_vacuum_eV": {"about": "An empty level within 1.2 eV of the vacuum is left out.", "r²SCAN+rVV10": {"free_adsorbate": {"highest_filled": -6.16, "lowest_empty": -2.29}}}, "runs_below": "They are those on the slab with its adsorbate, and any that ran out of memory. The references' had like inputs, and are left out with their warnings. The first steps were stopped after six on purpose, which the DFT code can call a failure.", "run_times": ["relaxations with a learned potential, and not DFT (99 atoms): 22 s on one shared H100.", "search for poses with the learned potential PET-MAD-S 1.6.0 and D3 (99 atoms): 474 s on 16 vCPUs (AMD EPYC).", "r²SCAN+rVV10 first steps from several poses in the DFT code, 3 runs (99 atoms): 499 to 1,162 s each on 8 vCPUs (Intel Xeon).", "r²SCAN+rVV10 relaxation, 4 runs (99 atoms): 78 to 249 s each on 8 vCPUs (AMD EPYC).", "r²SCAN+rVV10 forces at displaced structures, for vibrations, in the DFT code (99 atoms): 3,450 s on 8 vCPUs (Intel Xeon).", "r²SCAN+rVV10 single point (99 atoms): 1,850 s on 16 vCPUs (Intel Xeon).", "r²SCAN+rVV10 single point, 2 runs (99 atoms): 511 to 779 s each on 8 vCPUs (Intel Xeon).", "run in the DFT code that needed more memory: 457 s on 8 vCPUs (AMD EPYC).", "rev-vdW-DF2 relaxation (99 atoms): 429 s on 8 vCPUs (Intel Xeon).", "rev-vdW-DF2 single point (99 atoms): 295 s on 8 vCPUs (Intel Xeon).", "vdW-DF2 relaxation (99 atoms): 1,155 s on 8 vCPUs (Intel Xeon).", "vdW-DF2 single point (99 atoms): 339 s on 8 vCPUs (Intel Xeon).", "optB88-vdW relaxation (99 atoms): 888 s on 8 vCPUs (Intel Xeon).", "optB88-vdW single point (99 atoms): 111 s on 8 vCPUs (AMD EPYC).", "RPBE relaxation (99 atoms): 180 s on 8 vCPUs (AMD EPYC).", "RPBE single point (99 atoms): 253 s on 8 vCPUs (Intel Xeon)."]}